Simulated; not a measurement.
{"formula": "TaCrCo", "space_group": "Imma", "property": "magnetic ordering temperature, exchange couplings and magnons", "method": {"name": "r²SCAN linear response, with a classical Monte Carlo", "program": "The DFT code and UppASD 6.0.2"}, "notes": ["The spins are turned slightly, with all the electrons free to relax, and the energy is mapped on E = −Σ J e·e over pairs of unit vectors, so a positive J favours parallel spins.", "The model leaves out anisotropy, which can hold a collinear order against a small gain.", "The Curie–Weiss temperature is much rougher than an ordering temperature, and can have the wrong sign where couplings compete.", "A coupling's neighbours are the number of such pairs that an atom of its first site has, on average.", "The values leave out spin–orbit coupling.", "The remaining notes are on the crystal's structure and ground state.", "r²SCAN puts the magnetic metals Cr, Fe and Co too low in energy beside many of their compounds, so one that has been made can seem unstable, most of all where that element is among its competing phases.", "r²SCAN can give a metal moments that are too large, or that the real one lacks, and can choose the wrong order."], "caution": "Some of these results are doubtful; see the notes after them.", "values": {"neel_temperature_K": null, "mean_field_temperature_K": null, "curie_weiss_temperature_K": 149, "model_keeps_the_order": false, "magnon_bandwidth_meV": null, "mean_spins_with_what_they_induce_μB": {"Cr": 0.79, "Co": 1.27}, "chief_couplings": [{"pair": "Cr–Cr", "distance_Å": 2.33, "neighbours": 2, "spins": "opposed", "J_meV": -44.5}, {"pair": "Cr–Cr", "distance_Å": 4.24, "neighbours": 4, "spins": "opposed", "J_meV": -3.6}, {"pair": "Cr–Cr", "distance_Å": 4.67, "neighbours": 2, "spins": "parallel", "J_meV": 6.1}, {"pair": "Cr–Cr", "distance_Å": 4.84, "neighbours": 4, "spins": "parallel", "J_meV": 5.5}, {"pair": "Cr–Cr", "distance_Å": 4.84, "neighbours": 4, "spins": "parallel", "J_meV": -3.2}, {"pair": "Cr–Co", "distance_Å": 2.42, "neighbours": 4, "spins": "half opposed", "J_meV": 28.1}, {"pair": "Cr–Co", "distance_Å": 4.09, "neighbours": 2, "spins": "parallel", "J_meV": -1.9}, {"pair": "Cr–Co", "distance_Å": 4.09, "neighbours": 2, "spins": "opposed", "J_meV": 0.8}, {"pair": "Co–Co", "distance_Å": 2.47, "neighbours": 2, "spins": "opposed", "J_meV": -24.3}, {"pair": "Co–Co", "distance_Å": 4.17, "neighbours": 4, "spins": "opposed", "J_meV": 2.2}, {"pair": "Co–Co", "distance_Å": 4.84, "neighbours": 8, "spins": "parallel", "J_meV": {"from": 2.0, "to": 6.3}}]}, "structure": {"cell": {"a": 4.67, "b": 4.939, "c": 6.898}, "sites": [["Ta", "4e", 0, 0.25, 0.6205], ["Cr", "4c", 0.25, 0.25, 0.25], ["Co", "4a", 0, 0, 0]], "relaxed_in": "r²SCAN", "starting_structure": "a calculated one from the Alexandria database"}, "ground_state": {"method": "r²SCAN", "program": "dft", "energy_above_hull_meV_per_atom": 116, "magnetic_order": "antiferromagnetic"}, "notes_on_the_results": {"notes": ["In this calculation it is a metal.", "All of one atom's couplings add up to: Cr +97.9, Co +73.4 meV. In such a sum each counts as positive where it favours this order. The model fades them out between 12 and 24 Å, and each sum is of the faded ones, though the chief couplings are given whole. Pairs that the crystal's symmetry relates have different couplings in this order, which no Heisenberg model on a rigid lattice would give. The couplings are therefore averaged, and then add up to: Cr +110, Co +85.7 meV. In the model, parallel spins lie 27 meV per spin above this order, with the structure held.", "Cooled in UppASD, the model ends in a spiral or canted state, 5.6 meV per spin below this order. That gain is 10.3% of the cooled state's energy. In that state the Cr–Co pairs at 2.42 Å that are opposed in this order have a mean cosine of 0.00, and the Cr–Co pairs at 2.42 Å that are parallel in this order have a mean cosine of 0.00. That is for the averaged couplings. With those that were calculated, a small turn lowers this order's energy markedly, so a canted state or another order may lie lower.", "In a classical Monte Carlo (UppASD) the cooled state orders at 244 K, against 510 K in mean field. Since that state isn't the collinear order that was calculated, neither of its temperatures is given as a value. Couplings from small turns may not hold so far from the calculated order, so they suggest only that turning some spins would lower it. Pairs with the small moments of Cr carry 78% of the couplings. Such moments change their size as they turn, which the model leaves out, so the temperatures are rough.", "The response is on a k-mesh of 1,100 points, with a smearing of 0.1 eV.", "A metal's distant couplings converge slowly. In our test on 142 metals of up to 16 atoms, by the force theorem, a k-mesh 1.5 times as fine, with the couplings faded out by 36 Å, changed the mean-field temperature by a median 1%. It changed those stiffnesses and magnon speeds that we would give as values by a median 3%, and one in ten by over 14%, and it reversed the order's stability against small turns in 9 of the metals."]}, "run_times": {"this_property": ["r²SCAN single point (6 atoms, 192 k-points, spin-polarised, light settings): 17 s on 4 vCPUs (Intel Xeon).", "r²SCAN single point with exchange couplings (6 atoms, 1,100 k-points, spin-polarised): 16 min on 16 vCPUs (Intel Xeon).", "UppASD, classical Heisenberg Monte Carlo temperature scan with the model's ground state (4 spins and 5,788 couplings per cell, supercells of some thousands of spins): 9.8 min on 4 vCPUs (Intel Xeon).", "Together these used 4.9 vCPU-hours."]}}